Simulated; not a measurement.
{"formula": "C4H6CaN6O8P2", "space_group": "P2_1/c", "property": "lattice thermal conductivity", "of": {"temperature_K": 600}, "method": {"name": "the phonons' Boltzmann equation with three-phonon, four-phonon and isotope scattering, and wave-like tunnelling between branches, on forces from r²SCAN+rVV10", "program": "The DFT code, phono3py 4.13 and FourPhonon 1.3, with our own scripts for the force constants", "known_error": "In our tests near 300 K, some in PBEsol, crystals that were too anharmonic for this method or had imaginary modes came out at 0.3 to 4 times the measured value."}, "notes": ["The crystal is taken as perfectly ordered, and any mixing of its elements on one kind of site, as in a solid solution, would usually lower the conductivity, and greatly if their masses differ widely.", "An element's sites are numbered in the order in which the structure lists them.", "Wavevectors q are in the reciprocal axes of the conventional cell.", "The remaining notes are on the crystal's structure and ground state.", "The gap in r²SCAN+rVV10 is typically 20 to 30% too narrow, by our tests."], "caution": "Some of these results are doubtful; see the notes after them.", "structure": {"cell": {"a": 9.984, "b": 5.206, "c": 13.779, "beta": 122.67}, "sites": [["Ca", "2a", 0, 0, 0], ["C", "4e", 0.2406, 0.1253, 0.9175], ["C", "4e", 0.4093, 0.2072, 0.3502], ["P", "4e", 0.165, -0.0168, 0.706], ["O", "4e", 0.0338, 0.1635, 0.626], ["O", "4e", 0.1665, 0.7782, 0.1639], ["O", "4e", 0.2196, 0.1298, -0.002], ["O", "4e", 0.476, 0.5681, 0.1237], ["N", "4e", 0.1678, 0.5435, 0.3292], ["N", "4e", 0.3441, 0.1249, 0.761], ["N", "4e", 0.3439, 0.2016, 0.4168], ["H", "4e", 0.0948, 0.6733, 0.3353], ["H", "4e", 0.4002, 0.1027, 0.7176], ["H", "4e", 0.3951, 0.0831, 0.4882]], "relaxed_in": "r²SCAN+rVV10", "starting_structure": "a calculated one from the Materials Cloud three-dimensional crystals database, as copied in the data set Massive Atomic Diversity"}, "values": {"conductivity_W_per_m_K": null}, "ground_state": {"method": "r²SCAN+rVV10", "program": "dft", "energy_above_hull_meV_per_atom": 66, "magnetic_order": "none"}, "notes_on_the_results": {"notes": ["The conductivity isn't settled, since the calculation gives its phonons a mean width of 30.7% of their frequencies, counting none as over 100%, which is too wide for the method, whose limit is 8%. That width may be the method's error, since the crystal has stiff bonds, with phonons up to 3405 cm⁻¹, and where such bonds swing, as in a molecular ion, this method can overstate four-phonon scattering. Without four-phonon scattering, whose calculated rates are unsure once they are so high, the mean width would be 5.5%. The fitted force constants give no imaginary phonon.", "Much of the heat would pass by tunnelling between modes, which this method overestimates in a crystal of weakly bound layers, chains or molecules. The solution itself came to 1.10 W/(m K), as a mean over directions. That and the figures below may be far off, and count as no values. In our tests, crystals that were too anharmonic mostly came out at 0.4 to 0.9 times their measured conductivities, but CuI at 4 times. The force constants were fitted to the forces in 70 randomly displaced supercells, with Born charges found by perturbation theory with r²SCAN.", "By direction, the solution came to 1.16 W/(m K) along a, 0.99 along b and 1.36 along c, and its principal values are 0.92, 0.99 and 1.39. The lowest lies 13° from the normal to b and c. The lowest isn't settled, since much of it is tunnelling between modes, which this method overestimates across weakly bound layers or chains.", "The heat capacity is 2.62 MJ/(m³ K). In displacements as large as classical thermal motion's, the cubic forces are 18% of the harmonic ones. The strongest bonds set that figure, which says little of a loosely held atom. Over all the modes, most of which carry little heat, the phonons' widths are on average 30.7% of their frequencies, and would be 5.5% without four-phonon scattering. Four-phonon collisions make 61% of the scattering of those that carry the heat.", "Half of the heat is carried by phonons below 64 cm⁻¹, and nine tenths below 478, in a spectrum that reaches 3405 and whose widest gap runs from 1768 to 3133. Half is carried by free paths of over 0.41 nm, in modes that hold 1.6% of the heat capacity. Half is carried by phonons that are faster than 1.5 km/s, and half by those that live longer than 0.32 ps. These medians follow whichever modes still carry the heat, so more scattering can raise them.", "By frequency, in steps of 200 cm⁻¹ from zero, the shares of the heat are 80, 8, 5, 1, 0 and 2%, with 4% above 1200. By branch, counted from the lowest at each wavevector, the first 6 carry 18, 9, 15, 3, 2 and 1%, and the other 156 together 51%.", "These are the 8 modes with the largest shares of the heat on this mesh of 63 wavevectors, each with its number of equivalent wavevectors, its frequency, speed and lifetime, and their joint share: branch 3 at q = (0, 0, 1/3), ×2, 39 cm⁻¹, 3.1 km/s, 1.4 ps, 7.7%; branch 1 at q = (0, 1/7, 0), ×2, 22 cm⁻¹, 2.2 km/s, 2.9 ps, 6.9%; branch 1 at q = (0, 1/7, 1/3), ×4, 22 cm⁻¹, 2.0 km/s, 0.90 ps, 3.5%; branch 2 at q = (0, 1/7, 0), ×2, 30 cm⁻¹, 2.0 km/s, 1.5 ps, 3.0%; branch 3 at q = (0, 1/7, 0), ×2, 32 cm⁻¹, 2.8 km/s, 0.63 ps, 2.4%; branch 1 at q = (0, 0, 1/3), ×2, 23 cm⁻¹, 2.5 km/s, 0.64 ps, 2.3%; branch 1 at q = (1/3, 0, −1/3), ×2, 23 cm⁻¹, 1.4 km/s, 1.6 ps, 2.3%; branch 2 at q = (1/3, 0, −1/3), ×2, 26 cm⁻¹, 1.6 km/s, 1.1 ps, 2.1%. The modes nearest Γ also stand for the longer waves that the mesh misses, so their shares, and those of the lowest frequencies, depend on the mesh. The four-phonon rates are sampled at random, so the lifetime and share of a mode that is scattered mostly that way can be far off.", "It would be 19% higher without four-phonon scattering, the same with one isotope of each element, and the same by relaxation times, which treat every collision as resisting the flow. Tunnelling between modes gives 94% of it, or 1.0 W/(m K), which is left out of the shares of the heat above. In grains of 100 nm, whose walls scatter every phonon, it is 1.10 W/(m K), or 100% as much. That includes 1.0 W/(m K) of tunnelling, which was calculated again with the walls' scattering added to the modes' widths. Of the heat in those grains, tunnelling aside, half is carried below 64 cm⁻¹ and nine tenths below 479, and the lowest three branches carry 41%. Tunnelling isn't calculated again for the mean values without four-phonon scattering and with one isotope of each element, but is held at 1.0 W/(m K).", "By the fitted force constants, the lowest optical mode at Γ is 48 cm⁻¹, with 48% of its kinetic energy on O (39% on O4), 26% on N (21% on N3) and 16% on C (14% on C2); and the lowest mode of the waves that double the cell, at q = (0, 0, 1/2), is 25 cm⁻¹, with 32% of its kinetic energy on O, 27% on N (10% on N1), 17% on P, 12% on C and 10% on Ca. Under 40 cm⁻¹ the fit can be off by tens of cm⁻¹, and can hide a weak instability. A mode can be low because its atoms are heavy, so these shares needn't show which atom is held most loosely.", "At 600 K its phonons are strongly damped. Heat then also shifts their frequencies, which is left out, and can change the value by a third or more. The widths and the four-phonon share may be too high, and the conductivity too low, since the crystal has stiff bonds, with phonons up to 3405 cm⁻¹, and where such bonds swing, as in a molecular ion, this method can overstate four-phonon scattering. Hydrogen's zero-point motion is large, and its effect on the force constants is left out. In our test, r²SCAN gave LiH 1.5 times its measured conductivity, and NaH 3 times a pressed pellet's.", "In its harmonic spectrum, by frozen waves, a mode at Γ or on the zone's boundary is too soft, beside the calculation's noise, to be sure of its frequency or that it's real."]}, "run_times": {"this_property": ["Drawing of randomly displaced supercells: 8 s on 4 vCPUs (Intel Xeon).", "r²SCAN+rVV10 single point, 74 runs: from 9 s (162 atoms, 2 k-points) to 1.7 min (270 atoms, 3 k-points) on 16 vCPUs, summing to 40 min.", "r²SCAN DFPT permittivity and Born charges with their ground state (54 atoms, 18 k-points, further k-points of its own for the field's response): 44 s on 16 vCPUs (Intel Xeon).", "phono3py and FourPhonon, phonon Boltzmann transport with three-phonon scattering and randomly sampled four-phonon processes, after a fit of force constants to given forces (54 atoms, 63 three-phonon q-points): 25 min on 16 vCPUs (AMD EPYC).", "Together these used 18 vCPU-hours."]}}